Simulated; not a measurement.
{"formula": "YPt7Sb2P2", "space_group": "I4/mmm", "property": "Mössbauer parameters", "of": {"nucleus": "121Sb"}, "method": {"name": "r²SCAN", "program": "dft", "known_error": "In our tests its isomer shifts missed 16 measured ones by 0.5 mm/s on average, and its quadrupole couplings missed 83 measured ones of various elements, three of them Sb's, by 10% in the median."}, "notes": ["The parameters are for atoms at rest. Velocities are for the γ ray of 37.13 keV. The coupling is eQVzz, for the ground level's tabulated quadrupole moment Q of −543 mb (Stone, IAEA, INDC(NDS)-0833, 2021).", "The isomer shift is against InSb, from the density at the nucleus by a straight line that is fitted to the measured shifts of 16 sites. In our tests that line put InSb itself at +0.47 mm/s, and not at zero. How well it ranks similar crystals hasn't been tested.", "Spin–orbit coupling is left out, which can move the gradients at and beside Pt and Sb. In our tests it moved some heavy elements' by next to nothing, and Bi's in Bi₂Se₃ by over half."], "values": {"sites": {"Sb": {"isomer_shift_mm_per_s": -1.3, "quadrupole_coupling_mm_per_s": 6.77, "Vzz_1e21_V_per_m2": -15.4, "asymmetry": 0, "Vzz_axis": "along c (towards a neighbouring Pt)"}}}, "structure": {"cell": {"a": 3.94, "c": 29.411}, "sites": [["Y", "2a", 0, 0, 0], ["Pt", "2b", 0, 0, 0.5], ["Pt", "4e", 0, 0, 0.3028], ["Pt", "8g", 0, 0.5, 0.0748], ["Sb", "4e", 0, 0, 0.2113], ["P", "4e", 0, 0, 0.381]], "relaxed_in": "r²SCAN", "starting_structure": "a calculated one from the Alexandria database"}, "ground_state": {"method": "r²SCAN", "program": "dft", "energy_above_hull_meV_per_atom": 8, "magnetic_order": "none"}, "notes_on_the_results": {"notes": ["By Löwdin's projections, Sb's valence shell holds 1.79 s and 3.17 p electrons, of which the p orbital along the axis of Vzz holds 1.12 electrons, and the two across it 1.03 each on average. These counts move charge from anions to cations, so they compare only between sites with like neighbours, and to about 0.03 electron. In our tests an imbalance of under 0.2 electron followed the gradient poorly. In a few test crystals an s electron was worth about −19 mm/s of shift, and a p electron +1."]}, "run_times": {"this_property": ["r²SCAN single point with electric field gradients (12 atoms, 1,024 k-points): 14 s on 16 vCPUs (AMD EPYC).", "r²SCAN single point with electric field gradients (12 atoms, 400 k-points): 22 s on 4 vCPUs (AMD EPYC).", "r²SCAN single point (12 atoms, 400 k-points): 35 s on 4 vCPUs (AMD EPYC).", "Together these used 7.5 vCPU-minutes."]}}